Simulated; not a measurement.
{"formula": "SrGe", "space_group": "Cmcm", "property": "plasma frequency and Fermi velocity", "method": {"name": "r²SCAN", "program": "The DFT code and BoltzTraP2 26.3.1", "known_error": "In our tests on 28 metals, its plasma frequencies missed the measured ones by 13% in the median and were mostly too high, most of all in the magnets Fe and FeSn, at 1.7 and 2.6 times the measured."}, "notes": ["BoltzTraP2 interpolated the bands from 288 irreducible k-points. The sums over the Fermi surface are at 300 K, without spin–orbit coupling. The plasma frequency is Drude's, unscreened. All electrons are taken to have one mean free path λ, which isn't calculated. Correlations that make electrons heavier are left out."], "caution": "The crystal's structure or ground state is in some doubt; see the notes after the results.", "values": {"plasma_frequency_eV": 2.56, "rms_fermi_velocity_1e5_m_per_s": 5.27, "resistivity_times_mean_free_path_1e-16_ohm_m2": 41.7, "lowest_plasma_frequency_eV": 1.5, "highest_plasma_frequency_eV": 3.38, "resistivity_times_mean_free_path_along_best_axis_1e-16_ohm_m2": 26.0, "resistivity_times_mean_free_path_along_worst_axis_1e-16_ohm_m2": 94.3}, "structure": {"cell": {"a": 4.829, "b": 11.385, "c": 4.191}, "sites": [["Sr", "4c", 0, 0.1364, 0.25], ["Ge", "4c", 0, 0.4297, 0.25]], "relaxed_in": "r²SCAN", "starting_structure": "a measured one from the Crystallography Open Database"}, "ground_state": {"method": "r²SCAN", "program": "dft", "energy_above_hull_meV_per_atom": 0, "magnetic_order": "none"}, "notes_on_the_results": {"notes": ["The plasma frequency is 3.38 eV along c, 2.46 along a and 1.50 along b, with a root mean square of 2.56.", "The resistivity times λ is 26.0 × 10⁻¹⁶ Ω m² along c, 43.7 along a and 94.3 along b, with a harmonic mean of 41.7.", "The remaining notes are on the crystal's structure and ground state.", "Learned potentials relaxed some other structures of this formula and put them higher, and DFT didn't calculate them, so one may still be lower."]}, "run_times": {"this_property": ["r²SCAN single point with band energies, 3 runs (4 atoms, 384 k-points): from 6 s (bands at 126 k-points) to 9 s (bands at 320 k-points) on 4 vCPUs (AMD EPYC), summing to 24 s.", "BoltzTraP2, band interpolation and Boltzmann transport, 2 runs (4 atoms, 3 bands): 4 s (126 irreducible k-points) and 4 s (288 irreducible k-points) on 4 vCPUs (Intel Xeon).", "Together these used 2.1 vCPU-minutes."]}}